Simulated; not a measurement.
{"formula": "ScNi2Ge", "space_group": "P6_3/mmc", "property": "electric field gradients and quadrupole couplings", "method": {"name": "r²SCAN", "program": "our DFT code", "known_error": "In our tests on 74 crystals, 83 quadrupole couplings of various elements lay typically 10% from the measured ones, and within 25% four times in five, though small ones can be far off."}, "notes": ["The gradients are for atoms at rest. Vzz is the tensor's principal value of largest size. A coupling is the size of eQVzz/h, for the isotope's tabulated quadrupole moment Q (Stone, IAEA, INDC(NDS)-0833, 2021).", "The gradient at Ni is less sure than the known error says. In our repeats of gradients over 0.3 × 10²¹ V/m² that passed our other checks, our DFT code's and VASP's sizes differed by over a quarter at 17 of 48 sites of Ni and 12 of 44 of Ir, against 4% of all others."], "caution": "Some of these results are doubtful; see the notes after them.", "structure": {"cell": {"a": 3.995, "c": 8.17}, "sites": [["Sc", "2c", "1/3", "2/3", 0.25], ["Ni", "4f", "1/3", "2/3", 0.5806], ["Ge", "2a", 0, 0, 0]], "relaxed_in": "r²SCAN", "starting_structure": "a calculated one from the Alexandria database"}, "values": {"sites": {"Sc": {"Vzz_1e21_V_per_m2": -1.81, "asymmetry": 0.0, "Vzz_axis": "along c (towards a neighbouring Ni)", "isotope": "45Sc", "quadrupole_coupling_size_MHz": 9.64, "highest_NQR_line_MHz": 2.07}, "Ni": {"Vzz_1e21_V_per_m2": -3.17, "asymmetry": 0.0, "isotope": "61Ni", "quadrupole_coupling_size_MHz": 12.4, "highest_NQR_line_MHz": 6.2}, "Ge": {"Vzz_1e21_V_per_m2": 11.8, "asymmetry": 0.0, "isotope": "73Ge", "quadrupole_coupling_size_MHz": 55.9, "highest_NQR_line_MHz": 9.32}}}, "ground_state": {"method": "r²SCAN", "program": "our DFT code", "energy_above_hull_meV_per_atom": 27, "magnetic_order": "none"}, "notes_on_the_results": {"notes": ["At Ni and Ge, a coarser mesh of k-points may change the gradient by up to a quarter, or by 0.04 × 10²¹ V/m² where it is small."]}, "run_times": {"this_property": ["Our DFT code, r²SCAN single point with electric field gradients (8 atoms, 4,410 k-points): 9 s on 16 vCPUs (AMD EPYC).", "Our DFT code, r²SCAN single point with electric field gradients (8 atoms, 2,048 k-points): 23 s on 4 vCPUs (AMD EPYC).", "Together these used 3.9 vCPU-minutes."]}}